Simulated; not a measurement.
{"formula": "Mg3Ag2Ga", "space_group": "P4/mmm", "property": "electric field gradients and quadrupole couplings", "method": {"name": "r²SCAN", "program": "dft", "known_error": "In our tests on 74 crystals, 83 quadrupole couplings of various elements lay typically 10% from the measured ones, and within 25% four times in five, though small ones can be far off."}, "notes": ["The gradients are for atoms at rest. Vzz is the tensor's principal value of largest size. A coupling is the size of eQVzz/h, for the isotope's tabulated quadrupole moment Q (Stone, IAEA, INDC(NDS)-0833, 2021). A site's number counts its element's sites in the structure's order."], "caution": "Some of these results are doubtful; see the notes after them.", "structure": {"cell": {"a": 3.351, "c": 9.717}, "sites": [["Mg", "1a", 0, 0, 0], ["Mg", "2g", 0, 0, 0.3319], ["Ag", "2h", 0.5, 0.5, 0.1662], ["Ga", "1d", 0.5, 0.5, 0.5]], "relaxed_in": "r²SCAN", "starting_structure": "a calculated one from the Alexandria database"}, "values": {"sites": {"Mg1": {"Vzz_1e21_V_per_m2": 0.05, "asymmetry": 0.0, "isotope": "25Mg", "quadrupole_coupling_size_MHz": 0.239, "highest_NQR_line_MHz": 0.072}, "Mg2": {"Vzz_1e21_V_per_m2": -0.27, "asymmetry": 0.0, "isotope": "25Mg", "quadrupole_coupling_size_MHz": 1.31, "highest_NQR_line_MHz": 0.392}, "Ag": {"Vzz_1e21_V_per_m2": 0.22, "asymmetry": 0.0}, "Ga": {"Vzz_1e21_V_per_m2": -1.32, "asymmetry": 0.0, "Vzz_axis": "along c", "isotope": "69Ga", "quadrupole_coupling_size_MHz": 5.45, "highest_NQR_line_MHz": 2.73}}}, "ground_state": {"method": "r²SCAN", "program": "dft", "energy_above_hull_meV_per_atom": 16, "magnetic_order": "none"}, "notes_on_the_results": {"notes": ["At Ga, a coarser mesh of k-points changes the gradient by 9%.", "By Löwdin's projections, Ga's p orbital along the axis of Vzz holds 1.19 electrons, and the two across it 0.96 each on average. These counts move charge from anions to cations, so they compare only between sites with like neighbours, and to about 0.03 electron. In our tests such counts followed large changes of a gradient, but not always those of about 10%.", "At Mg1, Mg2 and Ag, a coarser mesh of k-points may change the gradient by up to a quarter, or by 0.04 × 10²¹ V/m² where it is small."]}, "run_times": {"this_property": ["r²SCAN single point with electric field gradients (6 atoms, 3,468 k-points): 12 s on 16 vCPUs (AMD EPYC).", "r²SCAN single point with electric field gradients (6 atoms, 1,800 k-points): 20 s on 4 vCPUs (AMD EPYC).", "r²SCAN single point (6 atoms, 864 k-points): 15 s on 4 vCPUs (AMD EPYC).", "Together these used 5.5 vCPU-minutes."]}}